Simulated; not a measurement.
{"formula": "Y3AgAu2In3", "space_group": "P-62m", "property": "Mössbauer parameters", "of": {"nucleus": "197Au"}, "method": {"name": "r²SCAN", "program": "dft", "known_error": "Those of linear gold(I) were 11 to 38% too small, and those of square-planar gold(III) up to 1.9 mm/s off, most of all where the measured one is near zero."}, "notes": ["Spin–orbit coupling is left out, which can move the gradients at and beside Au and In. In our tests it moved some heavy elements' by next to nothing, and Bi's in Bi₂Se₃ by over half.", "The line was fitted to shifts from −1.47 to +2.45 mm/s, so one outside that range may be further off."], "structure": {"cell": {"a": 7.769, "c": 3.934}, "sites": [["Y", "3f", 0.4079, 0, 0], ["Ag", "1a", 0, 0, 0], ["Au", "2d", "1/3", "2/3", 0.5], ["In", "3g", 0.7398, 0, 0.5]], "relaxed_in": "r²SCAN", "starting_structure": "a calculated one from the Open Quantum Materials Database"}, "values": {"sites": {"Au": {"isomer_shift_mm_per_s": null, "quadrupole_splitting_mm_per_s": 1.67, "Vzz_1e21_V_per_m2": 15.8, "asymmetry": 0, "Vzz_axis": "along c"}}}, "ground_state": {"method": "r²SCAN", "program": "dft", "energy_above_hull_meV_per_atom": 0, "magnetic_order": "none"}, "notes_on_the_results": {"notes": ["The parameters are for atoms at rest. Velocities are for the γ ray of 77.3 keV. The splitting has the sign of eQVzz, for the ground level's tabulated quadrupole moment Q of +547 mb (Stone, IAEA, INDC(NDS)-0833, 2021).", "At Au the isomer shift comes out as +5.02 mm/s.", "At Au, a coarser mesh of k-points changes the quadrupole splitting by 0.09 mm/s.", "By Löwdin's projections in the DFT code, Au's d orbitals hold 9.56 electrons, and dxy + dx²−y² − (dxz + dyz)/2 − dz² is −0.02, with z along the axis of Vzz. These counts move charge from anions to cations, so they compare only between sites with like neighbours, and to about 0.03 electron. A positive imbalance makes Vzz more positive, but uneven p orbitals, which aren't counted, often outweigh it.", "The isomer shift is against a source in Pt, from the density at the nucleus by a straight line that is fitted to the measured shifts of 12 sites. It misses those by nearly a fifth of their range, so the shift isn't given as a value."]}, "run_times": {"this_property": ["r²SCAN single point with electric field gradients (9 atoms, 2,541 k-points): 1.8 min on 4 vCPUs (Intel Xeon).", "r²SCAN single point with electric field gradients on a coarser k-mesh as a check (9 atoms, 1,024 k-points): 65 s on 4 vCPUs (Intel Xeon).", "r²SCAN single point (9 atoms, 637 k-points): 36 s on 4 vCPUs (AMD EPYC).", "Together these used 14 vCPU-minutes."]}}